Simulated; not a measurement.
{"formula": "Sr3LaNb3O12", "space_group": "R3", "property": "Pockels effect", "method": {"name": "r²SCAN perturbation theory for χ⁽²⁾, the Raman tensors, the Born charges and the vibrations at Γ, in a clamped cell at 0 K and at low optical frequency", "program": "The DFT code, with our own scripts for combining those by Veithen, Gonze and Ghosez's formula", "known_error": "In our tests on ten bulk crystals with gaps over 1.5 eV in r²SCAN, a main entry was typically 16% from the measured one and 0.6 to 1.3 times it, but three or four times off against films of AlN and GaN, and other entries were rougher."}, "notes": ["r is in Voigt's notation, with x along a and z along c. Symmetry gives the entries that aren't listed, and all change sign in the inverted crystal.", "Each largest value is over all polarisations of the light and directions of the field. The field's sense, which isn't given, is the one that makes r positive, and its parts' signs follow that.", "A field E changes the refractive index n by −n³rE/2.", "The remaining notes are on the crystal's structure and ground state.", "In a wide-gap oxide of Ti, V, Nb, Ta, Mo or W, the gap in r²SCAN is typically 0 to 15% below the measured edge of absorption, by our tests."], "values": {"largest_r_pm_per_V": 7.05, "largest_n3r_pm_per_V": 69.9, "largest_n3r_over_the_permittivity_along_the_field_pm_per_V": 1.53, "of_the_largest_r": {"light_polarised": "at θ = 62° from z and φ = 59° from x", "field": "at θ = 76° from z and φ = 78° from x", "electrons_part_pm_per_V": 0.41, "ions_part_pm_per_V": 6.64, "clamped_permittivity_along_the_field": 64.4, "vibrations_that_give_most": [{"frequency_cm-1": 78, "part_pm_per_V": 3.16, "kinetic_energy": "59% on O, 25% on Sr and 10% on Nb"}, {"frequency_cm-1": 133, "part_pm_per_V": 1.12, "kinetic_energy": "55% on Sr, 23% on O and 17% on La"}, {"frequency_cm-1": 214, "part_pm_per_V": 1.08, "kinetic_energy": "66% on O and 29% on Nb"}]}, "of_the_largest_n3r_over_the_permittivity": {"light_polarised": "at θ = 59° from z and φ = 58° from x", "field": "at θ = 24° from z and φ = 79° from x", "refractive_index": 2.133, "r_pm_per_V": 4.37, "electrons_part_pm_per_V": 0.36, "ions_part_pm_per_V": 4.01, "clamped_permittivity_along_the_field": 27.8, "vibrations_that_give_most": [{"frequency_cm-1": 78, "part_pm_per_V": 1.3, "kinetic_energy": "59% on O, 25% on Sr and 10% on Nb"}, {"frequency_cm-1": 130, "part_pm_per_V": 0.7, "kinetic_energy": "89% on Sr"}]}, "r_pm_per_V": {"r11": -4.99, "r33": 3.27, "r51": 3.18, "r22": 1.4, "r13": 1.25, "r41": -1.14}, "electrons_parts_pm_per_V": {"r11": -0.29, "r33": 0.41, "r51": 0.2, "r22": -0.07, "r13": 0.17, "r41": 0.0}, "ions_parts_pm_per_V": {"r11": -4.7, "r33": 2.86, "r51": 2.98, "r22": 1.47, "r13": 1.08, "r41": -1.14}, "refractive_indices_for_light_polarised": {"across c": 2.185, "along c": 2.003}}, "structure": {"cell": {"a": 5.673, "c": 27.304}, "sites": [["Sr", "3a", 0, 0, 0], ["Sr", "3a", 0, 0, 0.145], ["Sr", "3a", 0, 0, 0.4266], ["La", "3a", 0, 0, 0.5721], ["Nb", "3a", 0, 0, 0.287], ["Nb", "3a", 0, 0, 0.7101], ["Nb", "3a", 0, 0, 0.8619], ["O", "9b", 0.0002, 0.4361, 0.5783], ["O", "9b", 0.0019, 0.4358, 0.4064], ["O", "9b", 0.0042, 0.5666, 0.1663], ["O", "9b", 0.1161, 0.7796, 0.3236]], "relaxed_in": "r²SCAN", "starting_structure": "a calculated one from the Materials Project"}, "ground_state": {"method": "r²SCAN", "program": "dft", "energy_above_hull_meV_per_atom": 5, "magnetic_order": "none"}, "notes_on_the_results": {"notes": ["The electrons' response keeps r²SCAN's own gap, which is about 3.8 eV on its k-mesh, though a mesh can miss the band edges. The cell is clamped, as above its acoustic resonances, so the part that a piezoelectric strain adds is left out.", "The product n³r is largest for about the same light and field as r."]}, "run_times": {"this_property": ["r²SCAN DFPT Raman tensors and χ⁽²⁾ with their ground state (19 atoms, 3×3×3 k-mesh, 4×4×4 k-mesh for the density and further k-points of its own for the field's response): 2.5 min on 16 vCPUs (AMD EPYC).", "r²SCAN DFPT Γ-point phonons, permittivity and Born charges with their ground state (19 atoms, 32 k-points, further k-points of its own for the field's response): 38 s on 16 vCPUs (AMD EPYC).", "r²SCAN DFPT Γ-point phonons with their ground state (19 atoms, 196 k-points): 1.9 min on 16 vCPUs (AMD EPYC).", "Together these used 79 vCPU-minutes."]}}